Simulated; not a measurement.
{"material": "amorphous AlTaO₄ on Ge₇Sn", "family": "amorphous insulators on silicon, germanium and other cubic channels", "design": {"channel": "Ge7Sn", "host": "Al", "guest": "Ta", "share": 0.5, "nitrogen": 0}, "what": "one cell of amorphous AlTaO₄", "formula": "Al18Ta18O72", "method": "Quenched from the melt with the learned potential PET-MAD, which also gave the vibrations, and relaxed with its cell in r²SCAN (our DFT code). The gap with vibrations is from one snapshot, so its difference from the gap at rest is noisy. A gap is at Γ. It passes over one filled level for every 20 anions, and up to as many empty ones that are spread over fewer than ten atoms. The optical permittivity is from r²SCAN in VASP.", "check_against_measurements": {"summary": "This method failed its check, against internal photoemission from one group on 12 channels and photoemission from seven groups on silicon. Between channels, a change in the insulator's conduction edge over the channel's valence edge was 0.68 eV off (root mean square), where 0.5 was allowed and predicting no change gives 0.70. A change of insulator was 0.69 eV off for electrons, against 0.64, and 0.87 for holes, against 0.92. Without silica, both were about twice as far off as predicting no change. Against internal photoemission, the conduction edges of insulators other than silica lay 0.5 eV too low on silicon, on average, and 0.5 eV too high on germanium. Barriers for holes were 0.7 eV too high on average, and Al₂O₃'s and HfO₂'s on silicon 0.9 to 2.3 eV too high. Nine of the alloy channels weren't compared, SiGe among them. The channel's gap, which the barrier for electrons subtracts, is unchecked, as are the density, the permittivity and the bonds.", "properties": {}}, "caveats": ["By our own rule, a cell is partly crystallised if its cations' strongest Bragg peak is over half a perfect crystal's. Glassy ones have 0.15 to 0.4 of it, and some lie between.", "The hybrid's gaps of these glasses can miss those of real films by about 2 eV either way. Silica's is 9.9 eV against a measured 8.9 (Afanas'ev and Stesmans, 2000)."], "quench_ps": 13.8, "partly_crystallised": false, "density_g_cm3": 4.887, "optical_permittivity_zz": 2.973, "gap_ev": {"r2scan": 4.272, "hse06": 5.432, "dielectric_dependent_pbe0": 7.056, "dielectric_dependent_pbe0_with_vibrations": 7.119}, "cations": {"Al": {"anions_around": 4.167, "median_bond_angstrom": 1.773}, "Ta": {"anions_around": 5.167, "median_bond_angstrom": 1.913}}, "largest_force_left_ev_angstrom": 0.031, "structure_from_learned_potential": {"lattice_angstrom": [[11.909, 0.0, 0.0], [0.0, 11.909, 0.0], [0.0, 0.0, 11.909]], "sites_fractional": [["O", 0.1603, 0.6487, 0.4364], ["O", 0.5117, 0.321, 0.538], ["Al", 0.1261, 0.079, 0.6869], ["O", 0.4337, 0.7733, 0.7316], ["O", 0.2244, 0.8209, 0.8422], ["O", 0.8675, 0.347, 0.7494], ["O", 0.0555, 0.9504, 0.6659], ["O", 0.0465, 0.1705, 0.7807], ["O", 0.0782, 0.9703, 0.2247], ["Ta", 0.933, 0.9075, 0.5841], ["O", 0.2617, 0.9133, 0.049], ["Ta", 0.6056, 0.0757, 0.79], ["O", 0.5824, 0.7461, 0.5679], ["O", 0.5166, 0.5647, 0.6881], ["O", 0.0733, 0.3263, 0.6159], ["O", 0.261, 0.5405, 0.2865], ["O", 0.6894, 0.1518, 0.4555], ["O", 0.8402, 0.4372, 0.4992], ["Ta", 0.9191, 0.6727, 0.6988], ["O", 0.0532, 0.2049, 0.0305], ["O", 0.1164, 0.1869, 0.3556], ["O", 0.4419, 0.3799, 0.3096], ["Ta", 0.0258, 0.5867, 0.4668], ["Al", 0.8291, 0.6767, 0.257], ["Ta", 0.1993, 0.2211, 0.0708], ["Al", 0.413, 0.3902, 0.4544], ["O", 0.4661, 0.0968, 0.853], ["O", 0.2376, 0.1099, 0.1716], ["Ta", 0.9261, 0.9542, 0.2016], ["O", 0.9283, 0.6194, 0.3501], ["Ta", 0.6929, 0.5245, 0.0433], ["Ta", 0.3245, 0.7041, 0.8332], ["Ta", 0.3406, 0.437, 0.2072], ["Al", 0.8028, 0.429, 0.6375], ["Al", 0.9112, 0.4515, 0.1227], ["O", 0.856, 0.0507, 0.6021], ["O", 0.6663, 0.4195, 0.6891], ["O", 0.8841, 0.8056, 0.2085], ["O", 0.4034, 0.9646, 0.2363], ["Al", 0.6161, 0.266, 0.0403], ["O", 0.9133, 0.2295, 0.4393], ["O", 0.6029, 0.1858, 0.6676], ["Ta", 0.4188, 0.645, 0.5959], ["Al", 0.5589, 0.178, 0.5172], ["O", 0.6732, 0.5131, 0.8907], ["O", 0.9624, 0.7404, 0.5467], ["O", 0.836, 0.4099, 0.9984], ["Al", 0.651, 0.5703, 0.7557], ["Al", 0.4135, 0.9943, 0.3828], ["O", 0.0669, 0.4026, 0.8439], ["Al", 0.5799, 0.8015, 0.7137], ["O", 0.1486, 0.1303, 0.5517], ["O", 0.3694, 0.7504, 0.4706], ["Al", 0.552, 0.3321, 0.6831], ["O", 0.0505, 0.4261, 0.4187], ["O", 0.7966, 0.5761, 0.6847], ["O", 0.2567, 0.9877, 0.3827], ["O", 0.4095, 0.7069, 0.9632], ["Ta", 0.215, 0.9715, 0.9028], ["Ta", 0.2535, 0.9504, 0.2041], ["O", 0.2444, 0.038, 0.7624], ["O", 0.6914, 0.1607, 0.0999], ["O", 0.22, 0.7977, 0.2623], ["O", 0.4681, 0.2585, 0.0301], ["O", 0.2941, 0.6227, 0.6893], ["O", 0.6597, 0.7131, 0.7888], ["Ta", 0.0775, 0.5354, 0.9168], ["Al", 0.906, 0.3705, 0.3865], ["O", 0.7014, 0.0237, 0.8989], ["O", 0.6276, 0.3999, 0.1025], ["O", 0.4416, 0.323, 0.7798], ["O", 0.2224, 0.3392, 0.1745], ["O", 0.0658, 0.9966, 0.9214], ["Ta", 0.1336, 0.2876, 0.4757], ["O", 0.7048, 0.7137, 0.332], ["Al", 0.7988, 0.3158, 0.8852], ["Al", 0.0131, 0.3108, 0.7429], ["O", 0.6011, 0.6418, 0.0854], ["Al", 0.9971, 0.128, 0.9175], ["O", 0.4023, 0.5123, 0.0886], ["Al", 0.7744, 0.0931, 0.006], ["O", 0.2208, 0.5908, 0.9032], ["O", 0.997, 0.9816, 0.4465], ["O", 0.2639, 0.3207, 0.9532], ["O", 0.8365, 0.0388, 0.2978], ["Ta", 0.8329, 0.0977, 0.4489], ["O", 0.5391, 0.9063, 0.3959], ["O", 0.9834, 0.643, 0.8448], ["Ta", 0.3892, 0.2385, 0.9006], ["O", 0.8849, 0.0109, 0.0624], ["O", 0.7772, 0.8974, 0.4796], ["O", 0.4059, 0.534, 0.4852], ["O", 0.45, 0.1059, 0.4637], ["O", 0.6592, 0.2627, 0.8929], ["O", 0.5942, 0.9474, 0.7061], ["O", 0.8201, 0.5768, 0.1419], ["Al", 0.1295, 0.053, 0.4203], ["O", 0.8619, 0.1817, 0.9183], ["O", 0.8979, 0.3796, 0.2444], ["Al", 0.4558, 0.6522, 0.0936], ["O", 0.015, 0.5612, 0.6287], ["O", 0.2778, 0.3372, 0.4742], ["O", 0.0376, 0.5075, 0.064], ["Ta", 0.3012, 0.692, 0.34], ["O", 0.2765, 0.1183, 0.9586], ["O", 0.8692, 0.8226, 0.712], ["Ta", 0.6513, 0.814, 0.4398], ["O", 0.4165, 0.6916, 0.2314]]}, "structure_after_r2scan": {"lattice_angstrom": [[12.094, 0.058, 0.282], [0.058, 11.85, 0.099], [0.282, 0.099, 11.612]], "sites_fractional": [["O", 0.163, 0.6295, 0.431], ["O", 0.5121, 0.3213, 0.5281], ["Al", 0.122, 0.0787, 0.6984], ["O", 0.4285, 0.7662, 0.7229], ["O", 0.2214, 0.8224, 0.842], ["O", 0.8684, 0.3585, 0.7487], ["O", 0.0471, 0.9531, 0.6795], ["O", 0.0396, 0.1675, 0.7925], ["O", 0.0738, 0.951, 0.2099], ["Ta", 0.9321, 0.9114, 0.5939], ["O", 0.2744, 0.9074, 0.0493], ["Ta", 0.6074, 0.0729, 0.7867], ["O", 0.5854, 0.7419, 0.5681], ["O", 0.518, 0.5489, 0.6797], ["O", 0.0718, 0.3279, 0.6213], ["O", 0.2853, 0.5254, 0.2744], ["O", 0.6792, 0.138, 0.4468], ["O", 0.8593, 0.4544, 0.4928], ["Ta", 0.9144, 0.6724, 0.7017], ["O", 0.0496, 0.21, 0.0427], ["O", 0.1119, 0.1914, 0.3621], ["O", 0.4525, 0.3668, 0.297], ["Ta", 0.0228, 0.5814, 0.4602], ["Al", 0.8314, 0.6851, 0.2535], ["Ta", 0.1944, 0.2169, 0.076], ["Al", 0.4163, 0.391, 0.4423], ["O", 0.4772, 0.1004, 0.8704], ["O", 0.2244, 0.0997, 0.176], ["Ta", 0.9278, 0.9572, 0.1796], ["O", 0.9353, 0.633, 0.3418], ["Ta", 0.6993, 0.527, 0.0414], ["Ta", 0.3165, 0.7013, 0.8339], ["Ta", 0.3589, 0.4193, 0.1863], ["Al", 0.8108, 0.4359, 0.6327], ["Al", 0.9099, 0.4572, 0.1274], ["O", 0.8414, 0.0471, 0.6087], ["O", 0.6731, 0.4129, 0.6755], ["O", 0.8748, 0.8125, 0.1855], ["O", 0.3997, 0.962, 0.236], ["Al", 0.6075, 0.2703, 0.0575], ["O", 0.8947, 0.2271, 0.4466], ["O", 0.5964, 0.1844, 0.6624], ["Ta", 0.422, 0.6399, 0.5927], ["Al", 0.5504, 0.174, 0.5111], ["O", 0.6906, 0.4894, 0.8827], ["O", 0.965, 0.7466, 0.5498], ["O", 0.8421, 0.4249, 0.0003], ["Al", 0.6477, 0.5592, 0.7523], ["Al", 0.4074, 0.9911, 0.3845], ["O", 0.0638, 0.4003, 0.8515], ["Al", 0.573, 0.7927, 0.7175], ["O", 0.1503, 0.1316, 0.5596], ["O", 0.3701, 0.7474, 0.4703], ["Al", 0.5528, 0.3372, 0.6722], ["O", 0.0554, 0.4203, 0.4111], ["O", 0.7915, 0.5812, 0.6815], ["O", 0.2496, 0.9843, 0.3872], ["O", 0.4032, 0.7118, 0.9587], ["Ta", 0.2219, 0.9739, 0.9077], ["Ta", 0.2533, 0.9392, 0.2083], ["O", 0.2453, 0.0403, 0.761], ["O", 0.6786, 0.1573, 0.1102], ["O", 0.2274, 0.785, 0.2677], ["O", 0.4592, 0.2761, 0.0522], ["O", 0.297, 0.6136, 0.6883], ["O", 0.6395, 0.698, 0.7988], ["Ta", 0.0728, 0.5353, 0.9202], ["Al", 0.9144, 0.3638, 0.387], ["O", 0.7147, 0.0359, 0.8863], ["O", 0.6315, 0.407, 0.1123], ["O", 0.4494, 0.3262, 0.7827], ["O", 0.2285, 0.333, 0.1764], ["O", 0.0773, 0.0026, 0.939], ["Ta", 0.1416, 0.291, 0.4809], ["O", 0.706, 0.7186, 0.3297], ["Al", 0.7877, 0.3399, 0.886], ["Al", 0.0075, 0.309, 0.7538], ["O", 0.6063, 0.649, 0.0631], ["Al", 0.9844, 0.1267, 0.9396], ["O", 0.4178, 0.5127, 0.0717], ["Al", 0.7654, 0.1176, 0.9974], ["O", 0.2153, 0.5894, 0.9058], ["O", 0.9966, 0.9866, 0.4543], ["O", 0.2662, 0.3222, 0.953], ["O", 0.8501, 0.0382, 0.2916], ["Ta", 0.8233, 0.0904, 0.4488], ["O", 0.5367, 0.9091, 0.3968], ["O", 0.9769, 0.6409, 0.8483], ["Ta", 0.3966, 0.2445, 0.911], ["O", 0.8882, 0.0352, 0.0411], ["O", 0.7746, 0.9027, 0.4756], ["O", 0.409, 0.537, 0.4683], ["O", 0.4404, 0.1043, 0.4649], ["O", 0.6587, 0.2653, 0.9091], ["O", 0.5885, 0.9392, 0.7137], ["O", 0.8151, 0.5792, 0.1475], ["Al", 0.1272, 0.057, 0.4292], ["O", 0.8623, 0.2098, 0.9234], ["O", 0.8976, 0.3736, 0.2447], ["Al", 0.4622, 0.6535, 0.0829], ["O", 0.0099, 0.5605, 0.6266], ["O", 0.2842, 0.3392, 0.4756], ["O", 0.0364, 0.5153, 0.0741], ["Ta", 0.3115, 0.6755, 0.3404], ["O", 0.2834, 0.1213, 0.9616], ["O", 0.8588, 0.8207, 0.7203], ["Ta", 0.6513, 0.8203, 0.4381], ["O", 0.4256, 0.6904, 0.2259]]}, "run_times": ["r²SCAN and HSE06 on the channel's crystal in our DFT code (8 atoms): 55 s on 16 vCPUs (Intel Xeon).", "melt, quench and vibrations of the glass with PET-MAD, 6 runs (108 atoms): 1,697 to 1,790 s each on 4 vCPUs (AMD EPYC).", "r²SCAN relaxation of the glass in our DFT code, 6 runs (108 atoms): 125 to 575 s each on 16 vCPUs (AMD EPYC).", "levels of the glass in our DFT code, once with HSE06 and twice with dielectric-dependent PBE0, 6 runs (108 atoms): 189 to 618 s each on 16 vCPUs (AMD EPYC, Intel Xeon).", "melt and quench of the insulator on the channel with PET-MAD, 10 runs (242 atoms): 576 to 2,138 s each on 16 vCPUs (AMD EPYC, Intel Xeon).", "r²SCAN relaxation of the stack in our DFT code, 10 runs (242 atoms): 226 to 485 s each on 16 vCPUs (AMD EPYC, Intel Xeon)."]}